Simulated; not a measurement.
{"series": "Cu(CF3C(O)CC(CF3)O)(vtms)* (vtms is vinyltrimethylsilane, SiC5H12), on the clean faces of conductors", "what_changes": "the face", "about": "These values are gathered from the members' own records, and the series may have further members that aren't given here. A pair of members is compared in the methods that have both. The methods disagree on it if two put it in opposite orders, each by more than any stated margin, and it's otherwise too close to tell if one is within that margin. Signs are counted likewise. A percentage is null where the mean size is within the margin. Agreement between methods doesn't show that they're right.", "quantities": [{"quantity": "the energy of Cu(solid) + 10 CH4(g) + SiH4(g) + 2 H2O(g) + 6 HF(g) → Cu(CF3C(O)CC(CF3)O)(vtms)* + 21 H2(g), in eV", "methods_and_checks": ["Plane-wave PAW DFT. rev-vdW-DF2 made the structures and vibrations, from starts that learned potentials proposed, and r²SCAN+rVV10, optB88-vdW and RPBE are single points on those structures. optB88-vdW is close kin to rev-vdW-DF2, so their agreement shows little, and RPBE has no dispersion, so it binds large fragments too weakly. A star marks what is adsorbed. Each fragment is alone in its cell on a clean face, where a film that grows is crowded and rough. Energies are electronic, with no zero-point energy unless they say so. Against 9 binding energies of H, O and small molecules on Ru, Rh and Ir, derived from measurements, the mean absolute error was 0.33 eV (29% of the mean size) in rev-vdW-DF2, 0.49 (43%) in r²SCAN+rVV10, 0.33 (29%) in optB88-vdW and 0.29 (25%) in RPBE. In rev-vdW-DF2, all of them were too strong. RPBE's error is mostly that of NH₃ and two alkanes, which it binds too weakly or not at all. In rev-vdW-DF2, 7 differences between them of over 0.2 eV (0.61 on average) were 25% off, and 100% had the right sign. So rev-vdW-DF2 missed our pass mark (0.2 eV and 25%, with differences under 50% off and 85% right in sign). Trends between faces are barely tested. No measured case had a halogen, a precursor or a large ligand, or was on Mo or a compound. In all 26 whole reactions that were checked against tabulated enthalpies (of metal halides, carbonyls and RuO₄), all four methods put the way from the gaseous precursor to the film too far uphill, by a mean 1.6 to 1.9 eV a molecule (47% to 57% of the mean size). Their spread doesn't show this error, and how it's shared among the steps is unknown."], "members": [{"member": "Cu(111)", "note": "In DFT 1 of its 4 starts didn't stay whole, and the lowest of those became Cu(vtms)* + CF3C(O)CC(CF3)O*, so this minimum may be a high and short-lived one, whose energy is no guide to how strongly the face binds it.", "rev-vdW-DF2": 12.37, "r²SCAN+rVV10": 12.86, "optB88-vdW": 11.74, "RPBE": 16.84}, {"member": "η₂-CuAl(001)", "rev-vdW-DF2": 10.5, "r²SCAN+rVV10": 11.42, "optB88-vdW": 9.81, "RPBE": 14.78}, {"member": "θ-CuAl₂(001)", "rev-vdW-DF2": 9.99, "r²SCAN+rVV10": 11.02, "optB88-vdW": 9.22, "RPBE": 14.54}, {"member": "θ-CuAl₂(101)", "note": "It is 0.25 eV higher in rev-vdW-DF2 in the lowest pose found with no bond past the usual limit.", "rev-vdW-DF2": 11.17, "r²SCAN+rVV10": 11.99, "optB88-vdW": 10.56, "RPBE": 15.56}], "agreement": {"margin": 0.05, "all methods but RPBE": {"on_each_member's_sign": {"agree": 4, "disagree": 0}, "on_each_pair's_order": {"agree": 6, "disagree": 0}}, "all methods": {"on_each_member's_sign": {"agree": 4, "disagree": 0}, "on_each_pair's_order": {"agree": 6, "disagree": 0}}, "r²SCAN+rVV10 against rev-vdW-DF2": {"on_each_member's_sign": {"agree": 4, "disagree": 0}, "on_each_pair's_order": {"agree": 6, "disagree": 0}, "mean_difference": 0.815, "mean_absolute_difference_as_percent_of_the_mean_size": 7.4, "mean_absolute_difference_in_changes_between_members_as_percent_of_their_mean_size": 22.0}, "optB88-vdW against rev-vdW-DF2": {"on_each_member's_sign": {"agree": 4, "disagree": 0}, "on_each_pair's_order": {"agree": 6, "disagree": 0}, "mean_difference": -0.675, "mean_absolute_difference_as_percent_of_the_mean_size": 6.1, "mean_absolute_difference_in_changes_between_members_as_percent_of_their_mean_size": 6.9}, "RPBE against rev-vdW-DF2": {"on_each_member's_sign": {"agree": 4, "disagree": 0}, "on_each_pair's_order": {"agree": 6, "disagree": 0}, "mean_difference": 4.42, "mean_absolute_difference_as_percent_of_the_mean_size": 40.2, "mean_absolute_difference_in_changes_between_members_as_percent_of_their_mean_size": 11.4}}}]}